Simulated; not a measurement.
{"formula": "MgMoN2", "space_group": "P6_3/mmc", "property": "quasiparticle band gap", "method": {"name": "G₀W₀ from r²SCAN, without phonons or spin–orbit coupling, but for the values that name the coupling", "program": "dft", "known_error": "In our tests on nine chalcogenides, nitrides and silicides of early transition metals, G₀W₀ from r²SCAN missed the measured gap by 0.15 eV on average, and was usually too wide."}, "notes": ["For the gap with spin–orbit coupling, each band edge is moved as the coupling moves it in r²SCAN.", "The DFT code gives the quasiparticle levels, and our own scripts extrapolate them in plane waves and k-points and interpolate them onto a denser mesh of k-points."], "structure": {"cell": {"a": 2.909, "c": 10.527}, "sites": [["Mg", "2a", 0, 0, 0], ["Mo", "2c", "1/3", "2/3", 0.25], ["N", "4f", "1/3", "2/3", 0.6275]], "relaxed_in": "r²SCAN", "starting_structure": "a measured one from the Crystallography Open Database"}, "values": {"band_gap_eV": 1.29, "gap_type": "indirect", "valence_top_at": "Γ", "conduction_bottom_at": "K", "least_direct_gap_eV": 2.24, "least_direct_gap_at": "Γ", "numerical_error_eV": 0.05, "quasiparticle_weight_at_valence_top": 0.76, "quasiparticle_weight_at_conduction_bottom": 0.76, "gap_between_the_same_states_in_r²SCAN_eV": 0.84, "gap_between_the_same_states_with_bare_exchange_eV": 5.7, "band_gap_with_spin_orbit_eV": 1.29, "least_direct_gap_with_spin_orbit_eV": 2.18}, "ground_state": {"method": "r²SCAN", "program": "dft", "energy_above_hull_meV_per_atom": 0, "band_gap_eV": 0.84, "magnetic_order": "none"}, "notes_on_the_results": {"notes": ["On 324 k-points, with the screening and the empty bands cut off at 100 eV, G₀W₀'s gap is an unconverged 1.24 eV. Extrapolating the mesh, from 162 and 324 points, changes that by 0.00 eV. Extrapolating the basis, by runs with harder PAW files and cutoffs of up to 400 eV on a coarser mesh, and by a remainder that is fitted to higher cutoffs in small cells, changes it by +0.05 eV. The numerical error is about ±0.05 eV, mostly from the basis.", "Spin–orbit coupling changes r²SCAN's gap by under 0.02 eV."]}, "run_times": {"this_property": ["G₀W₀@r²SCAN quasiparticle energies with their ground state, 5 runs (8 atoms): from 8 s (9 k-points, 209 bands, 100 eV screening cutoff) to 5.4 min (162 k-points, 209 bands, 100 eV screening cutoff) on 4 vCPUs, summing to 12 min.", "G₀W₀@r²SCAN quasiparticle energies with their ground state (8 atoms, 324 k-points, 209 bands, 100 eV screening cutoff): 12 min on 16 vCPUs (Intel Xeon).", "r²SCAN single point with band energies (8 atoms, 363 k-points, bands at 34 k-points): 3 s on 4 vCPUs (AMD EPYC).", "r²SCAN+SOC single point with band energies (8 atoms, 243 k-points, with a search for the band edges): 10 s on 16 vCPUs (AMD EPYC).", "Together these used 4.0 vCPU-hours."]}}